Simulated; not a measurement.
{"formula": "Ba2Ag4In3Ga", "space_group": "P-4m2", "property": "orbital make-up of the electronic states", "method": {"name": "r²SCAN, with Löwdin's projections of the states", "program": "our DFT code", "known_error": "In our tests on 61 crystals, our DFT code and VASP agreed within 0.05 eV on a centre and 1 point on a share nine times in ten, but another choice of orbitals often changes a share by 10 to 60% of itself, and typically moves a centre by 0.1 eV, or by 0.3 for an early metal's d and 0.7 for a metal's p."}, "notes": ["Our DFT code projects the states on free atoms' orbitals, made orthogonal by Löwdin's method, and our own script averages over energy, so counts and shares are approximate.", "A shell's centre is the mean energy of the middle 80% of its filled states, over all its element's atoms, and its marks are the means around their 10% and 90% points. Its count includes its share of the bonds, so a formally empty shell has one too.", "Energies are from the Fermi level, and states are counted down to −12 eV, or −17 for Ba 5p, In 5s, In 5p, Ga 4s and Ga 4p. A shell may have gaps between its marks, so its centre is a mean and needn't be a level. Weight in a distant band can pull a mark far out, and the centre too.", "Densities of states are of both spins, and are converged to about 5%, except beside narrow peaks and in dips. Those at the Fermi level are averaged over about 0.1 eV, so beside a steep edge they take in its tail.", "The rest of the states lies in shells that aren't named, such as most elements' outer s, or in no orbital, as between the atoms. Most metals' empty p shells aren't projected on, so their neighbours' counts and shares take in part of that weight.", "The empty d shell of Ba is projected on for the shares, and not for the counts.", "The d shell of Ba is wide enough to take in part of the neighbours' states, so its weight at the Fermi level can be too high.", "These states are calculated without spin–orbit coupling, which would split Ba 5p and In 5p."], "structure": {"cell": {"a": 4.838, "c": 11.206}, "sites": [["Ba", "2g", 0, 0.5, 0.2525], ["Ag", "1a", 0, 0, 0], ["Ag", "1b", 0.5, 0.5, 0], ["Ag", "2g", 0, 0.5, 0.6244], ["In", "1c", 0.5, 0.5, 0.5], ["In", "2g", 0, 0.5, 0.8763], ["Ga", "1d", 0, 0, 0.5]], "relaxed_in": "r²SCAN", "starting_structure": "a calculated one from the Alexandria database"}, "values": {"filled_shells": {"Ba 5p": {"electrons_per_atom": 6.0, "centre_eV": -13.76, "lower_mark_eV": -13.8, "upper_mark_eV": -13.5}, "Ag 4d": {"electrons_per_atom": 9.8, "centre_eV": -4.99, "lower_mark_eV": -5.6, "upper_mark_eV": -4.4}, "In 5s": {"electrons_per_atom": 1.5, "centre_eV": -5.39, "lower_mark_eV": -7.3, "upper_mark_eV": -1.6}, "In 5p": {"electrons_per_atom": 2.5, "centre_eV": -2.03, "lower_mark_eV": -5.9, "upper_mark_eV": -0.2}, "Ga 4s": {"electrons_per_atom": 1.5, "centre_eV": -5.7, "lower_mark_eV": -7.7, "upper_mark_eV": -1.9}, "Ga 4p": {"electrons_per_atom": 2.4, "centre_eV": -2.11, "lower_mark_eV": -6.0, "upper_mark_eV": -0.2}}, "states_at_the_fermi_level_per_eV_per_atom": 0.64, "mean_states_per_eV_per_atom_in_ranges_from_the_fermi_level": {"−1.5 to 0 eV": 0.47, "−0.3 to 0 eV": 0.69, "0 to 0.3 eV": 0.57, "0 to 1.5 eV": 0.45}, "shares_at_the_fermi_level_percent": {"In 5p": 46, "Ba 5d": 25, "Ga 4p": 13, "Ag 4d": 4, "In 5s": 3, "Ga 4s": 1, "the rest": 8}, "states_at_the_fermi_level_per_eV_per_atom_of_its_element": {"Ba 5d": 0.8, "Ag 4d": 0.07, "In 5s": 0.056, "In 5p": 0.98, "Ga 4s": 0.056, "Ga 4p": 0.82}}, "ground_state": {"method": "r²SCAN", "program": "our DFT code", "energy_above_hull_meV_per_atom": 63, "magnetic_order": "none"}, "notes_on_the_results": {"notes": ["Within 1.5 eV of the Fermi level the density of states, per eV and atom and averaged over about 0.1 eV, is highest (0.72) at −0.15 eV. It stays above half of that from −1.23 to +1.28 eV. Within 1.5 eV of the Fermi level it is lowest (0.27) at the lower end of that range."]}, "run_times": {"this_property": ["Our DFT code, r²SCAN single point with density of states, 2 runs (10 atoms, 256 k-points, 1,176-point k-mesh for the density of states): 43 to 48 s each on 16 vCPUs (AMD EPYC).", "Of these, the runs added for the analysis of the shells (methods run: r²SCAN) used 11 vCPU-minutes.", "Of these, the runs added for the analysis of the Fermi level (methods run: r²SCAN) used 13 vCPU-minutes.", "A calculation may also rest on runs that weren't added for it."]}}